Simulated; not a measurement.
{"material": "amorphous As₁₉Si₁₈Se₄₅Te₁₈", "nominal_atomic_percent": {"As": 19.0, "Se": 45.0, "Si": 18.0, "Te": 18.0}, "how_its_cells_were_made": "A learned potential (a NEP) cooled 6 melts of about 100 atoms (starting temperature 1200 K) at 0.7 K/ps, under 0.3 GPa, and another, PET-MAD, annealed them. VASP, in r²SCAN+rVV10 without spin, then relaxed each glass's atoms and volume at 0 K. The melts were cooled under a load, which was chosen to bring six trial glasses near their measured densities. So fast a quench leaves more disorder than a real glass has, and the composition may really crystallise or unmix.", "cells": 6, "density": {"method": "The volume that VASP's r²SCAN+rVV10 gave after the learned potential's quench.", "known_error": "It was about 4% under the measured density in 32 chalcogenide glasses and films.", "g_per_cm3": 4.1}, "thermal_conductivity": {"method": "Calculated by the harmonic theory of Allen and Feldman, in r²SCAN+rVV10 without spin, by our plane-wave PAW DFT code. That relaxed each cell's atoms again at its volume, to 0.003 eV/Å, and found its force constants by perturbation theory, at 300 eV and Γ. They were interpolated to 4×4×4 wavevectors, with the long-ranged forces of the Born charges. A mode's diffusivity sums its couplings to the others by the heat flux, and we gave that sum's delta function a Gaussian's standard deviation of 0.4 to 0.43 meV, which is four spacings of the lower half of the modes. The modes have Bose–Einstein statistics, and the structure is frozen at every temperature. Anharmonicity, the long free paths of sound waves, any electrons' heat and a film's interfaces are left out.", "known_error": "It usually reads low, and it failed its check on changes. For about 35 chalcogenide glasses and films at room temperature, it gave a median of about 0.75 of the measured value, and 0.6 to 1.15 for eight in ten. Most bulk selenides read about 0.7, as did Ge₂Sb₂Te₅, the best-measured film, while one laboratory's films and two Te-rich glasses mostly read high. It followed the changes among bulk Ge–Ga–Se glasses, but among like tellurides it did worse than assuming none. Other temperatures are unchecked, and many such glasses soften or crystallise below 600 K.", "numerical_tests": "In tests on about ten chalcogenide cells, another k-point moved the value at 300 K by up to 4%, and the recommended 500 eV by about 1% at most. Leaving out the Born charges' forces lowered it by 2 to 6%. VASP's force constants, with our own sum, gave 7% more in one cell. Twice the atoms moved GeSe₂'s by −1 ± 3%.", "at_300_k_w_per_m_k": 0.135, "its_standard_error_over_the_cells": 0.004, "by_cell_at_300_k_w_per_m_k": {"1": 0.146, "2": 0.121, "3": 0.14, "4": 0.131, "5": 0.133, "6": 0.139}, "thermal_diffusivity_at_300_k_mm2_per_s": 0.111, "by_temperature_w_per_m_k": {"100 K": 0.12, "150 K": 0.127, "200 K": 0.131, "250 K": 0.133, "300 K": 0.135, "400 K": 0.136, "500 K": 0.137, "600 K": 0.138}}, "minimum_thermal_conductivity": {"method": "Cahill and Pohl's formula, for comparison, with the speeds of sound from Voigt's averages of VASP's r²SCAN+rVV10 elastic constants. For those a learned potential proposed how the ions follow a strain.", "known_error": "It reads high. For about 35 chalcogenides, the value at 300 K was a median 1.3 times the measured one, and 1.1 to 2.1 for eight in ten. Such cells' Young's moduli average about 14% under the measured ones, so the speeds are probably a little low.", "longitudinal_and_transverse_speeds_km_per_s": [2.21, 1.21], "at_300_k_w_per_m_k": 0.25, "at_high_temperature_w_per_m_k": 0.26}, "thermodynamics": {"method": "Our harmonic sums over the same r²SCAN+rVV10 modes of our DFT code, at constant volume.", "known_error": "They weren't checked against measurements. They leave out anharmonicity, expansion, the glass transition and the configurational entropy.", "heat_capacity_j_per_g_k": {"100 K": 0.207, "150 K": 0.248, "200 K": 0.272, "250 K": 0.287, "300 K": 0.296, "400 K": 0.306, "500 K": 0.311, "600 K": 0.314}, "vibrational_entropy_at_300_k_j_per_k_and_mole_of_atoms": 39.4, "zero_point_energy_mev_per_atom": 31.9}, "vibrations": {"method": "Our sums over the same harmonic r²SCAN+rVV10 modes and Allen–Feldman diffusivities of our DFT code, with the cells pooled. A participation ratio is 1 where all atoms share a mode's energy equally.", "known_error": "They weren't checked against measurements. In four cells of various glasses, VASP's wavenumbers agreed within about 5 cm⁻¹ (root mean square). So small a cell describes the lowest band poorly, and overstates a localised mode's participation ratio.", "columns": ["per cent of the modes", "their mean diffusivity in mm²/s", "per cent of the conductivity at 300 K", "their mean participation ratio at Γ", "per cent of the infrared intensity at Γ, by the Born charges of every cell"], "by_wavenumber_per_cm": {"0 to 50": [16.5, 0.294, 47.0, 0.38, 1.3], "50 to 100": [24.1, 0.146, 34.0, 0.39, 3.4], "100 to 150": [15.2, 0.069, 9.9, 0.28, 3.7], "150 to 200": [9.2, 0.021, 1.7, 0.11, 5.5], "200 to 250": [14.4, 0.018, 2.4, 0.1, 10.1], "250 to 300": [2.7, 0.007, 0.2, 0.05, 1.5], "300 to 350": [2.0, 0.005, 0.1, 0.03, 3.5], "350 to 400": [5.4, 0.056, 2.2, 0.07, 41.5], "400 to 450": [6.1, 0.043, 1.8, 0.07, 21.4], "450 to 500": [4.1, 0.026, 0.7, 0.07, 7.9], "500 to 550": [0.3, 0.0, 0.0, 0.04, 0.2]}}, "dielectric_response": {"method": "Perturbation theory in r²SCAN+rVV10 by our DFT code, on one shifted k-point, with the ions' part from the harmonic modes at Γ. One soft mode can dominate that part in a cell, so these are medians over every cell.", "known_error": "These weren't checked against measurements, and defect levels in a quenched cell's gap can inflate them. In 99 chalcogenide cells the electronic constant was a median 6% above that of a method in VASP, and the static one 9%. In cells 1, 4 and 5, the program warned that the k-points may be too few for this response.", "electronic_dielectric_constant": 7.17, "static_dielectric_constant": 10.3, "mean_born_charges_e": {"As": 1.19, "Se": -1.28, "Si": 2.33, "Te": -0.36}}, "run_times": ["r²SCAN+rVV10 relaxation, perturbation theory with a field and Allen–Feldman sums in our DFT code, 6 runs (98 to 102 atoms): 974 to 1,297 s each on 16 vCPUs (AMD EPYC)."]}